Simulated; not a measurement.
{"formula": "Sc7Ru3", "space_group": "C2/m", "property": "electric field gradients and quadrupole couplings", "method": {"name": "r²SCAN", "program": "dft", "known_error": "In our tests on 74 crystals, 83 quadrupole couplings of various elements lay typically 10% from the measured ones, and within 25% four times in five, though small ones can be far off."}, "notes": ["The gradients are for atoms at rest. Vzz is the tensor's principal value of largest size. A coupling is the size of eQVzz/h, for the isotope's tabulated quadrupole moment Q (Stone, IAEA, INDC(NDS)-0833, 2021). A site's number counts its element's sites in the structure's order."], "caution": "Some of these results are doubtful; see the notes after them.", "values": {"sites": {"Sc1": {"Vzz_1e21_V_per_m2": 1.78, "asymmetry": 0.74, "Vzz_axis": "along b", "isotope": "45Sc", "quadrupole_coupling_size_MHz": 9.45, "highest_NQR_line_MHz": 1.91}, "Sc2": {"Vzz_1e21_V_per_m2": 1.41, "asymmetry": 0.92, "Vzz_axis": "along b", "isotope": "45Sc", "quadrupole_coupling_size_MHz": 7.51, "highest_NQR_line_MHz": 1.46}, "Sc3": {"Vzz_1e21_V_per_m2": 1.56, "asymmetry": 0.36, "Vzz_axis": "at 61° to its shortest bond (to Ru)", "isotope": "45Sc", "quadrupole_coupling_size_MHz": 8.31, "highest_NQR_line_MHz": 1.76}, "Sc4": {"Vzz_1e21_V_per_m2": 2.75, "asymmetry": 0.04, "Vzz_axis": "at 86° to its shortest bond (to Ru)", "isotope": "45Sc", "quadrupole_coupling_size_MHz": 14.6, "highest_NQR_line_MHz": 3.13}, "Ru1": {"Vzz_1e21_V_per_m2": 8.83, "asymmetry": 0.01, "isotope": "101Ru", "quadrupole_coupling_size_MHz": 98.2, "highest_NQR_line_MHz": 29.5}, "Ru2": {"Vzz_1e21_V_per_m2": 6.09, "asymmetry": 0.4, "isotope": "101Ru", "quadrupole_coupling_size_MHz": 67.8, "highest_NQR_line_MHz": 19.7}}}, "structure": {"cell": {"a": 14.801, "b": 4.627, "c": 5.861, "beta": 106.24}, "sites": [["Sc", "2a", 0, 0, 0], ["Sc", "4i", 0.2015, 0, 0.6303], ["Sc", "4i", 0.3665, 0, 0.0874], ["Sc", "4i", 0.4225, 0, 0.633], ["Ru", "2c", 0, 0, 0.5], ["Ru", "4i", 0.1995, 0, 0.1462]], "relaxed_in": "r²SCAN", "starting_structure": "a calculated one from the Open Quantum Materials Database"}, "ground_state": {"method": "r²SCAN", "program": "dft", "energy_above_hull_meV_per_atom": 99, "magnetic_order": "none"}, "notes_on_the_results": {"notes": ["At Ru1 and Ru2, a coarser mesh of k-points may change the gradient by up to a quarter, or by 0.04 × 10²¹ V/m² where it is small.", "Where the asymmetry is near 1, Vzz's sign and axis say little.", "The remaining notes are on the crystal's structure and ground state.", "Started from a learned potential's guess instead, DFT relaxes the crystal into another form, with space group C2/m and 19.72 Å³ per atom, which is 21 meV per atom lower, and which the energy above the hull doesn't count."]}, "run_times": {"this_property": ["r²SCAN single point with electric field gradients, 2 runs (10 atoms): 43 s (1,125 k-points) and 66 s (2,100 k-points) on 16 vCPUs (Intel Xeon)."]}}